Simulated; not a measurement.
{"formula": "Dy2O3", "space_group": "Ia-3", "property": "barrier to an ion's migration", "of": {"ion": "O", "charge": -2, "mechanism": "vacancy", "path": "the easiest"}, "method": {"name": "r²SCAN in a supercell, on paths from nudged elastic bands in the learned potential PET-OMat", "program": "Our DFT code, with UPET 0.3.1 and ASE 3.30 for the paths", "known_error": "For doubly charged ions in crystals without moments we have compared only four barriers with measurements, which plain r²SCAN missed by 0.1 to 0.3 eV, three of them too low."}, "notes": ["The barrier is the least energy, above the lowest form of one isolated vacancy, at which the hops that were found join into an endless path. The energy to make the vacancy, its binding to other defects, and zero-point motion are left out.", "The supercell has 80 atoms and repeats every 10.6 Å, with the crystal's lattice held. The vacancy is made by removing O²⁻, against a uniform background charge, so no polaron goes with it.", "The potential's own values come from structures that the learned potential PET-OMat relaxed and DFT didn't. The potential was trained on PBE, and has no notion of charge.", "Within one search, any second potential only recalculates the energies, with no atom moved, and its figures aren't given here.", "Fixed settings of the search for hops, unless a run says otherwise: BFGS relaxes the defect's forms to 0.015 eV/Å or for 150 steps, whichever comes first. A band starts with 5 to 9 images between its ends, and has springs of 1 eV/Å² and the improved tangent. FIRE moves it to 0.3 eV/Å or for 25 steps, and then, with its top image climbing and looser limits for the others, to 0.04 eV/Å or for 80 steps. A band that passes a resting place is split there. A top image that hasn't settled is then moved on its own, by BFGS. A hop is given up if its ends relax to other places, if over 0.12 eV/Å is left on its top image, or if an atom jumps over 2.2 Å between images. In a larger cell BFGS relaxes each form and saddle to 0.01 eV/Å or for 110 steps, with a saddle kept from moving along its band. Any band still running 120 minutes into the search is stopped, and so is any relaxation at 180 minutes.", "Fixed settings of DFT's correction of a hop: it takes up to 10 quasi-Newton steps, which start from the potential's force constants and move no atom over 0.2 Å. They end once the next is predicted to change the energy by under 0.02 eV, or 0.06 after the last that is allowed, and that change is added. A saddle whose first forces reach 0.15 eV/Å (rms) is also tested by a step off it, if any step is left.", "The remaining notes are on the crystal's structure and ground state.", "Dy is calculated as trivalent, with its 4f electrons held in the core, so their moment and levels are left out. Its PAW file is pslibrary's, regenerated with an added f projector that was set by agreement with VASP.", "The gap in r²SCAN is usually too narrow, but the 4f levels that are left out, above all Pr's and Tb's, can really lie inside a wide gap, and make the real one narrower still."], "caution": "Some of these results are doubtful; see the notes after them.", "structure": {"cell": {"a": 10.598}, "sites": [["Dy", "8a", 0, 0, 0], ["Dy", "24d", 0.2825, 0, 0.25], ["O", "48e", 0.0986, 0.141, 0.6295]], "relaxed_in": "r²SCAN", "starting_structure": "a calculated one from the Materials Project"}, "values": {"barrier_eV": 1.03, "path_crosses_the_crystal": "in all three directions", "hops_calculated_in_DFT": [{"between": "two O sites", "length_Å": 3.12, "direction": "along ⟨110⟩", "saddle_above_the_lowest_form_eV": 0.65}, {"between": "two O sites", "length_Å": 2.92, "saddle_above_the_lowest_form_eV": 1.03}, {"between": "two O sites", "length_Å": 2.92, "saddle_above_the_lowest_form_eV": 1.2}], "neighbours_of_the_moving_ion": {"at_the_limiting_saddle": "2 Dy at 2.09 to 2.12 Å and 3 O at 2.82 to 3.19 Å", "nearest_other_atom_there": "Dy at 3.04 Å", "nearest_Dy_there_had_they_not_moved": "1.79 to 1.90 Å", "nearest_Dy_when_it_is_on_its_lattice_site": "4 at 2.25 to 2.33 Å"}, "by_the_learned_potential_alone": {"barrier_without_size_correction_eV": null, "energies_along_the_limiting_hop_without_size_correction_eV": [0.0, 0.39, 1.0, 1.3, 1.01, 0.44, 0.0], "limiting_hop_bows_by_Å": 0.5}}, "ground_state": {"method": "r²SCAN", "program": "our DFT code", "energy_above_hull_meV_per_atom": 0, "magnetic_order_without_4f_moments": "none"}, "notes_on_the_results": {"notes": ["The barrier isn't corrected for the strain between the defect and its periodic copies, which is often worth 0.1 eV. The potential's correction, from a cell of 320 atoms (18.4 Å), wasn't applied, since the potential is too far from r²SCAN here. By a sum over point charges, the charge's interaction with its copies makes the barrier too high by about 0.5 eV divided by the static permittivity, which wasn't calculated.", "On the potential's vacancy and saddle, r²SCAN found forces of 0.35 eV/Å (rms). Relaxing them in r²SCAN moved atoms by up to 0.16 Å. That took 2 steps for the vacancy and 1 step for the saddle.", "The potential's own barrier has no value, since the top of a hop that may decide the barrier changes from 1.30 to 1.00 eV between supercells of 80 and 320 atoms. Taken as they stand, its energies give 1.30 eV in this supercell.", "The search follows a limited number of forms and hops, and can miss a lower path. Of 8 candidate hops, all were followed to a saddle.", "The remaining notes are on the crystal's structure and ground state.", "Only estimates put some other structures of this formula higher, so one may still be lower. They rest partly on a stored DFT result in VASP's r²SCAN+rVV10, shifted by a fit to the scale of our DFT code's r²SCAN, and partly on a structure that a learned potential relaxed, and DFT didn't."]}, "run_times": {"this_property": ["The learned potential PET-OMat, relaxations and nudged elastic bands for a vacancy's hops (79 atoms, at least 8 paths, minima and saddles relaxed again with 319 atoms): 4.4 min on 16 vCPUs (Intel Xeon).", "The learned potential PET-OMat, finite-difference Hessian to precondition DFT's steps, 4 runs (79 atoms): 40 to 68 s each on 4 vCPUs, summing to 3.3 min.", "Our DFT code, r²SCAN single point, 9 runs (79 atoms, 1 k-point, charged cell): 21 to 30 s each on 4 vCPUs (AMD EPYC), summing to 3.9 min.", "Together these used 1.7 vCPU-hours."]}}